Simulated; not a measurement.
{"subject": "A step of wet etching: the Si–H bond of SiH–H on an edge of a ten-atom cage cut from silicon and capped with H, as on a (100) face, attacked in water by H₂O₂ with HCl, as an oxidant, with 3 further water molecules", "context": "The cluster is a free molecule that stands for one site of silicon, with no lattice to hold it. The etchant is met in the SC-2 clean. Clusters and etchants are crossed systematically, so this needn't be a workable etch, and one step's rate isn't a film's etch rate.", "cluster_smiles": "[SiH2]1[SiH]2[SiH2][SiH]3[SiH2][SiH]1[SiH2][SiH]([SiH2]2)[SiH:1]3[H:2]", "etchant_smiles": "[OH:3][OH:4].Cl", "numbered_atoms": "1 is the centre, 2 leaves it, and 3 or an atom like it attacks, and parts from 4. Protons on N, O, S and halogens are free to move, so the names are of the starting forms.", "total_charge": 0, "method": {"search": "A learned potential (OrbMol-v2), with a correction for the solvent that we fitted to DFT, searched at random for the complexes, intermediates and saddles, with protons passing directly or by way of the other molecules. It kept only paths on which the named etchant breaks the named bond, though a water may bind the centre too, and which leave the cluster's other bonds whole. So an attack by another of the molecules, on another bond or on a capping group may be faster. Most of that search ran on a quicker network that we taught to copy the potential, which then refined the lowest. A further search sought only a 1,2-shift, in which the oxidant's O binds one end of the bond, and the other end moves on to it as the oxidant splits. All structures are closed shells, so no path by way of radicals, or of the solid's own electrons and holes, was searched.", "structures_and_vibrations": "B3LYP-D4 in PySCF, in a C-PCM continuum of water with SMD's radii (but at least 2 Å for metals), then converged the lowest candidates, followed each saddle downhill to both its ends by relaxations in short steps, and gave the vibrations, by differences of its forces. Its basis is def2-SVP on H to F, and def2-TZVP on heavier atoms without the main groups' f functions, with diffuse functions on N, chalcogens and halogens. Every structure, vibration and energy here is from DFT or beyond. ", "energies": "Final energies are single points by PySCF, in the def2-TZVPD basis with density fitting, in SMD's continuum of water at 25 °C, with SMD18's radii for Br and I and at least 2 Å for each metal. Elements past Kr have def2's scalar-relativistic core potentials, and there is no other relativity, no spin–orbit coupling and no counterpoise correction. The second continuum is C-PCM, with 1.2 times the van der Waals radii (1.32 Å for H, and at least 2.4 Å for metals) and no surface tensions. The values in a vacuum are on the same structures. There most ions with two or more negative charges don't bind their last electrons, which only the basis holds in. CCSD(T) is a composite estimate of its basis limit in a vacuum, with ωB97M-V's solvation energy added: Hartree–Fock in quadruple zeta, MP2's correlation extrapolated from triple and quadruple zeta (both by PySCF), and Psi4's DLPNO-CCSD(T) less its local MP2 in triple zeta, with its normal cut-offs, but for a tight one on pairs and looser ones on triples. The bases are jun-cc-pV(n+d)Z for H, B to F and Al to Cl, cc-pwCVnZ for the d block, and aug-cc-pwCVnZ less its highest diffuse shell for the heavier p block, with core potentials from Cu on. The d block's outer cores and the heavier p block's d shells are correlated, and other cores are frozen. On 14 small reactions of ours, the local approximation was 0.014 eV (0.6% of their mean size) from canonical CCSD(T) on average, and at most 0.04 eV (3%), and bound every complex a little too weakly.", "charges_and_bond_orders": "Charges, Wiberg's bond orders (both in intrinsic atomic orbitals) and frontier levels are ωB97M-V's in SMD. Atoms are numbered by their lines in that point's own structure, and angles are in degrees.", "free_energies": "A free energy adds to each method's energy the zero-point and thermal terms of a rigid rotor and harmonic oscillator, with Grimme's free-rotor entropy for soft modes, at 1 mol/L. Each state is the lowest arrangement that was found for it, with no symmetry number or entropy of conformers, so values are for one bond. Changes of conformer and of hydrogen bonds, the moves of protons away from an intermediate's centre or within the reactants' and products' complexes, and a metal's uptake of water are all taken to be fast.", "barriers_and_rates": "The barrier is the largest rise in free energy along the path, from the separate reactants, their complex, or any intermediate that is reached before that rise's top. B3LYP-D4, with estimated thermal terms, judges which minima off the path are so reached. But where such a minimum seemed deep enough to raise the barrier, and its way in lay within about 30 kJ/mol of that top, ωB97M-V at 25 °C settles it for all methods. Every method's barrier is along the path that is lowest by ωB97M-V, which needn't be its own lowest. Rates are Eyring's, with no tunnelling or recrossing. The continuum is that of pure water at 25 °C at every temperature, which is a rough stand-in for a hot or concentrated bath, and its own entropy is counted in the energy. Bringing molecules together costs a gas's entropy here, so a barrier from the separate reactants probably grows too fast with temperature, by roughly 15 kJ/mol in 100 K, and these rates give no reliable activation energy."}, "known_errors": "These calculations missed their check against measurements, in every method. On 31 measured rates of molecules in water, ωB97M-V's barriers are 13 kJ/mol (17%) off on average, which is over a hundredfold in rate. It orders 49 of 53 clearly different pairs of molecules' rates rightly, but its differences are about as far off as the measured ones are large. Against 19 etch rates of Si, Ge and their compounds, each taken as one site's barrier, it's 27 kJ/mol (30%) off, and orders only 16 of 21 clear pairs rightly, so it doesn't predict selectivities. Its 22 activation energies are 30 kJ/mol (51%) too low on average. No molecule tested an oxidation, fluoride's attack on Si, or any bond of Si or Ge but Si–O, and nothing tested HfO₂, ZrO₂, a low-k film or any III–V compound but AlN. For Si–Si and Si–H bonds, ωB97M-V's barriers are 4 kJ/mol (5%) off on average against five etch rates of silicon, in baths with no oxidant. In our oxidations by peroxides, ωB97M-V is on average 14 kJ/mol (about 12% of the barrier) above CCSD(T) at 100 highest saddles whose O–O is over 1.7 Å, by up to 49, but on average level with it at 292 shorter ones. So a barrier with a long O–O is probably too high, and its choice between two mechanisms with unlike O–O lengths is unreliable. The products' complex is the lowest oxidised form that was found, which may lie further steps beyond the last saddle. In our own tests, three new searches in place of the one, with an earlier and less thorough way of following them up, moved 102 barriers by 4 kJ/mol (6%) on average, 13 of them by over 10, and by at most 26. Converging and vibrating the structures again in a triple-zeta basis on every atom moved 21 smaller cases' barriers by 1.2 kJ/mol (1.4%) on average, and by at most 4. The forces leave out the grid's response. Adding it, on a finer grid, moved 34 structures' free energies by 0.3 kJ/mol on average (0.4% of a typical barrier), and by at most 3.", "separate_reactants": {"about": "The zero of every level is the cluster alone at 1 mol/L, and the etchant together with its waters at 1 mol/L, each in the continuum. That leaves out the coming together of Cl⁻, H₃O⁺ and H₂O₂ from a dilute bath, whose free energy is +42 kJ/mol by ωB97M-V at 1 mol/L, from three waters round each.", "cluster": {"centre": "Si10", "centre's_charge": 0.24, "centre's_neighbours": [{"atoms": "Si10–H25", "group": "H, which leaves", "length_ang": 1.49, "bond_order": 0.96, "charge": -0.1}, {"atoms": "Si10–Si4", "group": "SiH(Si)(Si)", "length_ang": 2.348, "bond_order": 0.99, "charge": 0.03, "angle_from_the_leaving_atom": 110}, {"atoms": "Si10–Si8", "group": "SiH(Si)(Si)", "length_ang": 2.347, "bond_order": 0.99, "charge": 0.03, "angle_from_the_leaving_atom": 110}, {"atoms": "Si10–H26", "group": "H", "length_ang": 1.49, "bond_order": 0.96, "charge": -0.1, "angle_from_the_leaving_atom": 108}], "highest_filled_eV": -9.508, "lowest_empty_eV": 0.382}, "etchant_with_its_waters": {"molecules": "H₂O₂ + Cl⁻ + H₃O⁺ + 2 H₂O", "highest_filled_eV": -9.955}}, "mechanism": "oxidation in one step", "lowest_path_found": [{"point": "the reactants' complex", "molecules": "Si₁₀H₁₆ + H₂O₂ + Cl⁻ + H₃O⁺ + 2 H₂O", "free_energy_at_25_C_kJ_per_mol": {"ωB97M-V": 27.4, "PBE0-D3(BJ)": 30.5, "r²SCAN-D4": 33.6, "LC-ωPBE-D3(BJ)": 24.1, "ωB97M-V in C-PCM": 35.5}, "energy_without_thermal_terms_by_ωB97M-V_kJ_per_mol": -22.0, "centre": "Si10", "centre's_charge": 0.24, "centre's_neighbours": [{"atoms": "Si10–H11", "group": "H, which leaves", "length_ang": 1.492, "bond_order": 0.95, "charge": -0.11}, {"atoms": "Si10–Si4", "group": "SiH(Si)(Si)", "length_ang": 2.347, "bond_order": 0.99, "charge": 0.04, "angle_from_the_leaving_atom": 107}, {"atoms": "Si10–Si8", "group": "SiH(Si)(Si)", "length_ang": 2.347, "bond_order": 0.99, "charge": 0.03, "angle_from_the_leaving_atom": 107}, {"atoms": "Si10–H32", "group": "H", "length_ang": 1.484, "bond_order": 0.96, "charge": -0.1, "angle_from_the_leaving_atom": 107}], "imaginary_modes_counted_as_real_per_cm": ["15i"]}, {"point": "saddle 1", "what": "Between the two ends of its descents, Si10–O13 forms, H11–O13 forms, Si10–H11 breaks, O12–O13 breaks and H36 moves from O13 to O17.", "unstable_mode_per_cm": "797i", "that_mode_mostly_changes": ["H11–O13", "Si10–H11", "O12–O13"], "free_energy_at_25_C_kJ_per_mol": {"ωB97M-V": 140.4, "PBE0-D3(BJ)": 115.3, "r²SCAN-D4": 83.1, "LC-ωPBE-D3(BJ)": 160.8, "ωB97M-V in C-PCM": 141.9}, "energy_without_thermal_terms_by_ωB97M-V_kJ_per_mol": 95.6, "centre": "Si10", "centre's_charge": 0.29, "centre's_neighbours": [{"atoms": "Si10–H11", "group": "H, which leaves", "length_ang": 1.575, "bond_order": 0.67, "charge": -0.02}, {"atoms": "Si10–Si4", "group": "SiH(Si)(Si)", "length_ang": 2.342, "bond_order": 0.99, "charge": 0.05, "angle_from_the_leaving_atom": 103}, {"atoms": "Si10–Si8", "group": "SiH(Si)(Si)", "length_ang": 2.341, "bond_order": 0.99, "charge": 0.03, "angle_from_the_leaving_atom": 107}, {"atoms": "Si10–O13", "group": "OH(O)", "length_ang": 2.952, "bond_order": 0.11, "charge": -0.4, "hydrogen_bonds_accepted": 0, "angle_from_the_leaving_atom": 9}, {"atoms": "Si10–H32", "group": "H", "length_ang": 1.487, "bond_order": 0.96, "charge": -0.08, "angle_from_the_leaving_atom": 105}], "other_changing_bonds": [{"atoms": "H11–O13", "length_ang": 1.417, "bond_order": 0.26}, {"atoms": "O12–O13", "length_ang": 1.726, "bond_order": 0.66}, {"atoms": "O13–H36", "length_ang": 1.025, "bond_order": 0.67}]}, {"point": "the products' complex", "molecules": "Si₁₀H₁₆O + H₃O⁺ + Cl⁻ + 3 H₂O", "free_energy_at_25_C_kJ_per_mol": {"ωB97M-V": -397.2, "PBE0-D3(BJ)": -397.9, "r²SCAN-D4": -396.3, "LC-ωPBE-D3(BJ)": -401.1, "ωB97M-V in C-PCM": -394.7}, "energy_without_thermal_terms_by_ωB97M-V_kJ_per_mol": -460.0, "centre": "Si10", "centre's_charge": 0.72, "centre's_neighbours": [{"atoms": "Si10–H11", "group": "H(O), which leaves", "length_ang": 2.922, "bond_order": 0, "charge": 0.4}, {"atoms": "Si10–Si4", "group": "SiH(Si)(Si)", "length_ang": 2.346, "bond_order": 0.97, "charge": 0.0}, {"atoms": "Si10–Si8", "group": "SiH(Si)(Si)", "length_ang": 2.35, "bond_order": 0.95, "charge": -0.02}, {"atoms": "Si10–O13", "group": "OH", "length_ang": 1.675, "bond_order": 0.73, "charge": -0.87, "hydrogen_bonds_accepted": 0}, {"atoms": "Si10–H32", "group": "H", "length_ang": 1.491, "bond_order": 0.91, "charge": -0.14}]}], "barrier": {"at_25_C_kJ_per_mol": {"ωB97M-V": 140.4, "PBE0-D3(BJ)": 115.3, "r²SCAN-D4": 83.1, "LC-ωPBE-D3(BJ)": 160.8, "ωB97M-V in C-PCM": 141.9}, "range_over_the_methods_kJ_per_mol": 77.7, "that_range_as_percent_of_ωB97M-V's_barrier": 55, "by_ωB97M-V_it_runs": "from the separate reactants to saddle 1", "its_parts_by_ωB97M-V_kJ_per_mol": {"energy_in_a_vacuum": 81.8, "the_continuum": 13.8, "zero_point_energy": -7.2, "thermal_enthalpy": 3.6, "minus_T_times_entropy": 48.4}, "the_same_rise_by_the_structures'_B3LYP-D4_kJ_per_mol": 110.8}, "rates": [{"celsius": 25, "barrier_by_ωB97M-V_kJ_per_mol": 140.4, "log10_of_the_rate_per_second_with_1_mol_per_L_of_etchant_with_its_parts_together": {"ωB97M-V": -11.8, "PBE0-D3(BJ)": -7.4, "r²SCAN-D4": -1.8, "LC-ωPBE-D3(BJ)": -15.4, "ωB97M-V in C-PCM": -12.1}}, {"celsius": 80, "barrier_by_ωB97M-V_kJ_per_mol": 150.1, "log10_of_the_rate_per_second_with_1_mol_per_L_of_etchant_with_its_parts_together": {"ωB97M-V": -9.3, "PBE0-D3(BJ)": -5.6, "r²SCAN-D4": -0.9, "LC-ωPBE-D3(BJ)": -12.4, "ωB97M-V in C-PCM": -9.6}}], "net_reaction": {"about": "That bond's reaction with the neutral reagent, between separate molecules in the continuum with no explicit water, each at 1 mol/L but for water, which is pure. The path's own products may differ from these, as by taking up water. Against eight measured equilibria, ωB97M-V's net reactions are 28 kJ/mol (109%) too favourable for the four in which HF replaces a borate's OH, and 6 (47%) off on average for the rest.", "smiles": "OO + [SiH2]1[SiH]2[SiH2][SiH]3[SiH2][SiH]1[SiH2][SiH]([SiH2]2)[SiH2]3 >> O + O[SiH]1[SiH]2[SiH2][SiH]3[SiH2][SiH]([SiH2]2)[SiH2][SiH]1[SiH2]3", "free_energy_at_25_C_kJ_per_mol": {"ωB97M-V": -401.6, "PBE0-D3(BJ)": -395.0, "r²SCAN-D4": -397.4, "LC-ωPBE-D3(BJ)": -402.0, "CCSD(T)": -411.4, "ωB97M-V in C-PCM": -399.1}, "energy_without_thermal_terms_by_ωB97M-V_kJ_per_mol": -419.6}, "other_saddles_or_held_points": {"about": "These are the structures' own B3LYP-D4 energies, with no thermal terms, above the reactants' complex. None is on the paths above.", "list": [{"between": ["the reactants' complex", "the products' complex"], "is_a_saddle": true, "energy_kJ_per_mol": 109.0, "changing_bonds_ang": ["Si–H 1.54", "Si–O 1.95", "H–O 1.82", "O–O 1.63", "O–H 1.07", "O–H 1.53", "O–H 1.41", "O–H 1.03"]}]}, "starts_in_the_search": 12136, "series": ["Si–H on cages cut from silicon, in which what changes is the site", "SiH–H on an edge of a ten-atom cage cut from silicon and capped with H, as on a (100) face with each etchant"], "structures_ang": {"the separate cluster": ["Si 2.608 -0.470 -0.555", "Si 1.339 -1.629 1.045", "Si -0.480 -2.666 -0.016", "Si -1.821 -1.046 -1.058", "Si -0.543 0.114 -2.649", "Si 1.279 1.159 -1.601", "Si 0.479 2.664 0.014", "Si -0.793 1.516 1.619", "Si 0.545 -0.113 2.651", "Si -2.605 0.468 0.556", "H 3.126 -1.426 -1.574", "H 3.776 0.179 0.103", "H 2.189 -2.660 1.708", "H -1.287 -3.418 0.986", "H 0.016 -3.638 -1.030", "H -2.979 -1.706 -1.727", "H -0.052 -0.833 -3.688", "H -1.392 1.138 -3.322", "H 2.089 1.896 -2.615", "H -0.364 3.701 -0.643", "H 1.624 3.352 0.674", "H -1.299 2.478 2.642", "H -0.253 -0.840 3.678", "H 1.694 0.539 3.339", "H -3.433 -0.253 1.562", "H -3.466 1.494 -0.097"], "the reactants' complex": ["Si 3.710 0.205 -1.820", "Si 1.736 1.397 -1.369", "Si 1.623 1.654 0.962", "Si 1.383 -0.442 1.988", "Si 3.359 -1.631 1.534", "Si 3.616 -1.902 -0.786", "Si 1.779 -3.095 -1.634", "Si -0.203 -1.916 -1.186", "Si -0.035 0.154 -2.277", "Si -0.386 -1.735 1.147", "H -0.246 -3.107 1.715", "O -4.522 -0.194 2.790", "O -5.326 0.525 1.832", "Cl -2.272 1.821 3.361", "O -1.786 1.372 0.499", "O -3.797 -0.001 -0.413", "O -1.526 3.609 -0.722", "H 3.880 0.032 -3.290", "H 4.889 0.961 -1.311", "H 1.804 2.736 -2.025", "H 0.563 2.611 1.368", "H 2.928 2.223 1.409", "H 1.240 -0.276 3.463", "H 4.534 -0.896 2.082", "H 3.315 -2.969 2.188", "H 4.874 -2.654 -1.066", "H 1.723 -4.445 -1.005", "H 1.939 -3.284 -3.104", "H -1.367 -2.678 -1.727", "H 0.284 -0.110 -3.710", "H -1.317 0.905 -2.243", "H -1.714 -1.219 1.561", "H -1.324 3.459 -1.660", "H -4.128 0.297 -1.276", "H -3.812 0.465 3.023", "H -4.868 0.324 0.980", "H -1.954 1.543 1.493", "H -3.579 -0.941 -0.528", "H -2.568 0.851 0.119", "H -0.751 4.079 -0.373", "H -1.698 2.271 0.011"], "saddle 1": ["Si 4.182 -2.054 0.085", "Si 1.935 -2.432 -0.482", "Si 1.449 -1.316 -2.490", "Si 1.842 0.986 -2.239", "Si 4.079 1.375 -1.629", "Si 4.564 0.245 0.371", "Si 3.184 1.071 2.082", "Si 0.933 0.672 1.538", "Si 0.570 -1.628 1.251", "Si 0.459 1.723 -0.499", "H -0.962 1.214 -0.948", "O -3.631 -0.416 -1.213", "O -2.177 0.485 -0.982", "Cl -5.646 0.473 2.241", "O -5.533 1.257 -0.781", "O -3.900 -1.777 0.952", "O -2.903 1.622 1.270", "H 5.068 -2.576 -0.991", "H 4.510 -2.776 1.346", "H 1.701 -3.894 -0.660", "H 2.312 -1.848 -3.580", "H 0.027 -1.534 -2.872", "H 1.497 1.723 -3.487", "H 4.303 2.837 -1.462", "H 4.967 0.888 -2.720", "H 5.992 0.479 0.734", "H 3.498 0.389 3.368", "H 3.407 2.532 2.260", "H 0.024 1.221 2.585", "H -0.864 -1.874 0.939", "H 0.899 -2.339 2.517", "H 0.337 3.202 -0.395", "H -3.756 1.278 1.631", "H -3.064 -1.843 1.441", "H -3.677 -0.995 -0.362", "H -2.463 0.898 -0.088", "H -6.347 1.027 -1.258", "H -4.457 -1.146 1.473", "H -4.379 0.283 -1.104", "H -2.263 1.511 1.991", "H -5.720 1.055 0.169"], "the products' complex": ["Si 3.829 -2.113 -0.270", "Si 1.499 -2.392 -0.197", "Si 0.578 -1.376 -2.102", "Si 1.034 0.927 -2.067", "Si 3.364 1.223 -2.127", "Si 4.360 0.174 -0.278", "Si 3.536 1.151 1.689", "Si 1.206 0.883 1.785", "Si 0.658 -1.398 1.757", "Si 0.205 1.883 -0.092", "H -2.368 0.827 -0.986", "O -3.050 0.262 -1.496", "O -1.453 1.646 -0.048", "Cl -4.915 -0.749 1.950", "O -5.352 0.985 -0.614", "O -3.110 -1.985 -0.271", "O -2.721 1.461 2.242", "H 4.374 -2.763 -1.495", "H 4.459 -2.765 0.912", "H 1.170 -3.848 -0.200", "H 1.191 -1.979 -3.319", "H -0.887 -1.618 -2.164", "H 0.412 1.590 -3.251", "H 3.695 2.675 -2.117", "H 3.900 0.640 -3.388", "H 5.841 0.349 -0.343", "H 4.160 0.506 2.878", "H 3.878 2.600 1.722", "H 0.671 1.514 3.028", "H -0.823 -1.555 1.805", "H 1.226 -2.084 2.951", "H 0.490 3.346 -0.091", "H -3.390 0.735 2.191", "H -2.247 -2.232 0.098", "H -3.007 -0.673 -1.067", "H -1.916 1.598 0.846", "H -5.324 0.500 0.249", "H -3.656 -1.706 0.507", "H -3.972 0.623 -1.219", "H -2.135 1.214 2.974", "H -5.411 1.924 -0.379"]}, "run_times": ["search by a learned potential (OrbMol-v2) plus a model of solvation, 2 runs (41 atoms): 508 to 1,015 s each on 32 vCPUs (AMD EPYC).", "convergence of saddles, with the descents to their ends, by B3LYP-D4 in C-PCM water, in PySCF, 2 runs (41 atoms): 3,080 to 3,195 s each on 32 vCPUs (AMD EPYC).", "relaxation of the lowest candidates by B3LYP-D4 in C-PCM water, in PySCF, 3 runs (41 atoms): 1,111 to 1,872 s each on 32 vCPUs (AMD EPYC, Intel Xeon).", "vibrations by B3LYP-D4 in C-PCM water, in PySCF, 14 runs (26 to 41 atoms): 543 to 2,340 s each on 32 vCPUs (AMD EPYC).", "def2-TZVPD single points in PySCF, in four functionals in SMD water, and in ωB97M-V also in C-PCM and a vacuum, 4 runs (41 atoms): 948 to 1,429 s each on 16 vCPUs (AMD EPYC).", "search by a learned potential (OrbMol-v2) plus a model of solvation, 5 runs (15 to 27 atoms): 37 to 351 s each on 16 vCPUs (AMD EPYC, Intel Xeon).", "relaxation of the lowest candidates by B3LYP-D4 in C-PCM water, in PySCF, 2 runs (26 to 27 atoms): 52 to 231 s each on 16 vCPUs (AMD EPYC).", "relaxation of the lowest candidates by B3LYP-D4 in C-PCM water, in PySCF, 4 runs (3 to 15 atoms): 17 to 277 s each on 4 vCPUs (AMD EPYC, Intel Xeon).", "vibrations by B3LYP-D4 in C-PCM water, in PySCF, 4 runs (3 to 15 atoms): 7 to 371 s each on 4 vCPUs (AMD EPYC, Intel Xeon).", "def2-TZVPD single points in PySCF, in four functionals in SMD water, and in ωB97M-V also in C-PCM and a vacuum, 5 runs (3 to 26 atoms): 18 to 874 s each on 4 vCPUs (AMD EPYC, Intel Xeon).", "search by a learned potential (OrbMol-v2) plus a model of solvation, 2 runs (3 to 4 atoms): 10 to 60 s each on 4 vCPUs (AMD EPYC).", "def2-TZVPD single points in PySCF, in four functionals in SMD water, and in ωB97M-V also in C-PCM and a vacuum (27 atoms): 688 s on 8 vCPUs (AMD EPYC)."]}